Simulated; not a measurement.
{"formula": "KBaB5O9", "space_group": "P2_1/c", "property": "lattice thermal conductivity", "of": {"temperature_K": 600}, "method": {"name": "the phonons' Boltzmann equation with three-phonon, four-phonon and isotope scattering, and wave-like tunnelling between branches, on forces from r²SCAN", "program": "The DFT code, phono3py 4.13 and FourPhonon 1.3, with our own scripts for the force constants", "known_error": "In our test of r²SCAN near 300 K on 7 crystals with such strongly damped phonons, it was typically a factor of 1.4 from the measured value, and mostly too low."}, "notes": ["The crystal is taken as perfectly ordered, and any mixing of its elements on one kind of site, as in a solid solution, would usually lower the conductivity, and greatly if their masses differ widely.", "The conductivity is a mean over directions, for the perfect lattice as it is at 0 K, whether or not that survives to this temperature.", "The force constants were fitted to the forces in 70 randomly displaced supercells, with Born charges found by perturbation theory with r²SCAN.", "The strongest bonds set the cubic forces' share, which says little of a loosely held atom.", "The carriers' medians are weighted by the heat that each mode carries, and that of the free path needn't be the product of the other two. These medians follow whichever modes still carry the heat, so more scattering can raise them.", "The carriers' speed along a direction is only its part that way, and the figures that name no direction are of the mean.", "Branches are counted from the lowest at each wavevector.", "The phonons' mesh has 75 wavevectors, and a listed mode's share of the heat is that of all its equivalent wavevectors together. The modes nearest Γ also stand for the longer waves that the mesh misses, so their shares, and those of the lowest frequencies, depend on the mesh. The four-phonon rates are sampled at random, so the lifetime and share of a mode that is scattered mostly that way can be far off.", "Tunnelling between branches is in the conductivity, and is left out of the shares of the heat and of the medians.", "Wavevectors q are in the reciprocal axes of the conventional cell.", "The remaining notes are on the crystal's structure and ground state.", "The gap in r²SCAN is typically 20 to 30% too narrow, by our tests."], "caution": "Some of these results are doubtful; see the notes after them.", "structure": {"cell": {"a": 6.73, "b": 8.36, "c": 14.311, "beta": 92.75}, "sites": [["K", "4e", 0.0136, 0.1425, 0.4024], ["Ba", "4e", 0.4272, 0.5322, 0.7267], ["B", "4e", 0.0388, 0.2085, 0.6796], ["B", "4e", 0.104, 0.5191, 0.3085], ["B", "4e", 0.2956, 0.7276, 0.3977], ["B", "4e", 0.3417, 0.1919, 0.571], ["B", "4e", 0.433, 0.691, 0.0578], ["O", "4e", 0.0576, 0.1178, 0.2064], ["O", "4e", 0.1266, 0.1218, 0.7618], ["O", "4e", 0.1516, 0.1733, 0.5959], ["O", "4e", 0.1666, 0.6665, 0.8413], ["O", "4e", 0.2547, 0.5594, 0.3718], ["O", "4e", 0.2847, 0.7499, 0.4975], ["O", "4e", 0.3801, 0.1586, 0.4792], ["O", "4e", 0.4065, 0.6711, 0.1487], ["O", "4e", 0.4924, 0.2432, 0.6315]], "relaxed_in": "r²SCAN", "starting_structure": "a calculated one from the Materials Project"}, "values": {"conductivity_W_per_m_K": 1.2, "conductivity_by_axis_W_per_m_K": {"a": 1.7, "b": 1.1, "c": 0.77}, "isotopically_pure_conductivity_W_per_m_K": 1.2, "conductivity_in_100_nm_grains_W_per_m_K": 1.1, "conductivity_by_axis_within_one_100_nm_grain_W_per_m_K": {"a": 1.6, "b": 1.0, "c": 0.76}, "frequency_below_which_heat_is_carried_in_100_nm_grains_cm-1": {"50%": 68, "90%": 685}, "percent_of_heat_by_the_lowest_three_branches_in_100_nm_grains": 42, "lattice_thermal_diffusivity_mm2_per_s": 0.45, "isochoric_heat_capacity_MJ_per_m3_K": 2.66, "heat_carriers": {"median_free_path_nm": 3.0, "median_speed_km_per_s": 2.0, "median_lifetime_ps": 1.7, "percent_of_heat_capacity_that_carries_half_the_heat": 1.4}, "heat_carriers_along_the_best_direction": {"median_speed_km_per_s": 1.7, "median_lifetime_ps": 1.5, "percent_of_heat_capacity_that_carries_half_the_heat": 1.5}, "heat_carriers_along_the_worst_direction": {"median_speed_km_per_s": 1.2, "median_lifetime_ps": 2.6, "percent_of_heat_capacity_that_carries_half_the_heat": 0.33}, "frequency_below_which_heat_is_carried_cm-1": {"50%": 64, "90%": 652}, "percent_of_heat_by_frequency_cm-1": {"0 to 100": 64, "100 to 200": 4, "200 to 300": 5, "300 to 400": 2, "400 to 500": 5, "500 to 600": 6, "600 to 700": 6, "700 to 800": 4, "800 to 900": 1, "over 900": 4}, "percent_of_heat_by_branch": {"1": 14, "2": 18, "3": 14, "4": 3, "5": 2, "6": 2, "7 to 192": 46}, "modes_that_carry_the_most_heat": [{"branch": 2, "at": "q = (0, 1/5, 0)", "equivalent_wavevectors": 2, "frequency_cm-1": 23, "speed_km_per_s": 2.8, "lifetime_ps": 15, "percent_of_heat": 4.6}, {"branch": 3, "at": "q = (0, 1/5, 0)", "equivalent_wavevectors": 2, "frequency_cm-1": 36, "speed_km_per_s": 4.0, "lifetime_ps": 6.3, "percent_of_heat": 4.1}, {"branch": 1, "at": "q = (1/5, 0, 0)", "equivalent_wavevectors": 2, "frequency_cm-1": 28, "speed_km_per_s": 2.7, "lifetime_ps": 7.0, "percent_of_heat": 2.7}, {"branch": 2, "at": "q = (1/5, 1/5, 0)", "equivalent_wavevectors": 4, "frequency_cm-1": 39, "speed_km_per_s": 2.8, "lifetime_ps": 4.1, "percent_of_heat": 2.6}, {"branch": 1, "at": "q = (1/5, 1/5, 0)", "equivalent_wavevectors": 4, "frequency_cm-1": 36, "speed_km_per_s": 3.0, "lifetime_ps": 3.1, "percent_of_heat": 2.3}, {"branch": 2, "at": "q = (1/5, 1/5, −1/3)", "equivalent_wavevectors": 4, "frequency_cm-1": 42, "speed_km_per_s": 2.8, "lifetime_ps": 4.0, "percent_of_heat": 2.2}, {"branch": 3, "at": "q = (0, 1/5, 1/3)", "equivalent_wavevectors": 4, "frequency_cm-1": 38, "speed_km_per_s": 2.8, "lifetime_ps": 3.6, "percent_of_heat": 2.0}, {"branch": 2, "at": "q = (0, 1/5, 1/3)", "equivalent_wavevectors": 4, "frequency_cm-1": 34, "speed_km_per_s": 2.8, "lifetime_ps": 3.5, "percent_of_heat": 1.9}], "heat_capacity_weighted_anharmonic_linewidth_percent_of_frequency": 5.9, "that_linewidth_without_four_phonon_scattering_percent": 3.2, "cubic_forces_at_classical_thermal_displacements_percent_of_harmonic": 18, "four_phonon_percent_of_heat_carrying_phonons_scattering": 28, "tunnelling_percent_of_conductivity": 52}, "ground_state": {"method": "r²SCAN", "program": "dft", "energy_above_hull_meV_per_atom": 0, "magnetic_order": "none"}, "notes_on_the_results": {"notes": ["The conductivity would be 25% higher without four-phonon scattering, and unchanged in the relaxation-time approximation.", "Our own correction for the longest sound waves, which phono3py's mesh samples poorly, gives 7% of the conductivity.", "The grains' walls are taken to scatter every phonon. The conductivity in grains includes 0.62 W/(m K) of tunnelling, which was calculated again with the walls' scattering added to the modes' widths. The values by axis within one grain include tunnelling.", "Tunnelling isn't calculated again for the mean values without four-phonon scattering and with one isotope of each element, but is held at 0.62 W/(m K).", "By the fitted force constants, the lowest optical mode at Γ is 38 cm⁻¹, moving the atoms mostly along b, with 62% of its kinetic energy on Ba and 26% on O; and the lowest mode of the waves that double the cell, at q = (0, 0, 1/2), is 19 cm⁻¹, moving the atoms mostly along b, with 43% of its kinetic energy on Ba, 37% on O and 12% on B. Under 40 cm⁻¹ the fit can be off by tens of cm⁻¹, and can hide a weak instability. A mode can be low because its atoms are heavy, so these shares needn't show which atom is held most loosely.", "At 600 K its phonons are strongly damped. Heat then also shifts their frequencies, which is left out, and can change the value by a third or more.", "A separate calculation of its harmonic spectrum, by frozen waves, found no imaginary mode at its own wavevectors."]}, "run_times": {"this_property": ["Drawing of randomly displaced supercells: 12 s on 4 vCPUs (AMD EPYC).", "r²SCAN single point, 74 runs: from 15 s (320 atoms, 1 k-point) to 91 s (192 atoms, 2×2×2 k-mesh) on 16 vCPUs, summing to 52 min.", "r²SCAN DFPT permittivity and Born charges with their ground state (64 atoms, 12 k-points, further k-points of its own for the field's response): 58 s on 16 vCPUs (Intel Xeon).", "phono3py and FourPhonon, phonon Boltzmann transport with three-phonon scattering and randomly sampled four-phonon processes, after a fit of force constants to given forces (64 atoms, 75 three-phonon q-points): 30 min on 32 vCPUs (AMD EPYC).", "Together these used 30 vCPU-hours."]}}